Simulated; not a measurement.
{"formula": "Fe5Pd2Pt5", "space_group": "C2/m", "property": "relaxed structure and formation energy", "method": {"name": "r²SCAN", "program": "our DFT code", "known_error": "On magnetic metals in our tests, it missed measured formation enthalpies by 0.08 eV per atom and volumes by 2% on average. Its competing phases and elements may have used any of our builds. Put on one zero, their energies agreed within 0.13 meV per atom in nine of ten, but about one magnetic run in fifty ended in another state."}, "notes": ["A learned potential took the relaxation's first steps, and DFT finished it. No distortion of lower symmetry was looked for, except any that an order of spins or orbitals brings, so the crystal may be unstable against one.", "The values with spin–orbit coupling rest on a further run, with no atom moved and the spins started along c. All the others leave it out. In our tests on six compounds, our DFT code and VASP differed by 0.01 eV per atom on average in the coupling's effect on the formation energy.", "The hull is built from a list of measured and predicted phases of these elements, in the same method. Most of those were relaxed by a learned potential and then loosely by DFT, which in a few left the potential's cell as it was.", "In our tests the cohesive energies of 22 transition metals missed by 0.4 eV per atom on average, and a compound carries its elements' errors in proportion.", "The states at the Fermi level are averaged over about 0.1 eV.", "A label such as Fe1 counts that element's sites, in the structure's order.", "The formation energy is relative to ferromagnetic bcc Fe, fcc Pd (ferromagnetic in r²SCAN, unlike the real metal; the moments lower that metal by about 10 meV per Pd atom) and fcc Pt.", "Our list of phases has no other structure of this formula, so none was compared.", "r²SCAN puts the magnetic metals Cr, Fe and Co too low in energy beside many of their compounds, so one that has been made can seem unstable, most of all where that element is among its competing phases. In our tests, the formation energies of CoSb, Co₂P, Zr₂Co, HfCo₂, FeGe, FeSi and Cr₃Si lay about 0.1 to 0.2 eV per atom above measured ones, but those of Pt's alloys with Cr or Fe (CrPt₃, FePt, FePt₃ and Fe₃Pt) lay about as far below.", "r²SCAN can give a metal moments that are too large, or that the real one lacks, and can choose the wrong order."], "caution": "Some of these results are doubtful; see the notes after them.", "values": {"formation_energy_eV_per_atom": -0.233, "energy_above_hull_meV_per_atom": 66, "cohesive_energy_eV_per_atom": 5.23, "band_gap_eV": 0.0, "states_at_fermi_level_per_eV_per_atom": 0.57, "unenhanced_sommerfeld_coefficient_mJ_per_K2_per_mol_of_atoms": 1.34, "density_g_per_cm3": 14.32, "volume_Å3_per_atom": 14.18, "magnetic_order": "ferromagnetic", "kind_of_order_is_decided_in_this_method": true, "net_moment_μB_per_formula_unit": 18.31, "formation_energy_with_spin_orbit_eV_per_atom": -0.219, "band_gap_with_spin_orbit_eV": 0.0, "states_at_fermi_level_with_spin_orbit_per_eV_per_atom": 0.59, "dimensions_of_bonding": 3, "is_polar": false, "nearest_neighbours_Å": {"Fe–Pt": 2.57, "Fe–Pd": 2.63}, "neighbours": {"Fe1": "8 Pt (4 at 2.62 and 4 at 2.66 Å), 2 Fe at 2.77 Å and 2 Pd at 3.18 Å", "Fe2": "5 Pt (2 at 2.59, 2 at 2.68 and 1 at 2.84 Å), 6 Fe (2 at 2.62, 2 at 2.65 and 2 at 2.77 Å) and 1 Pd at 2.81 Å [cuboctahedron]", "Fe3": "5 Pt (2 at 2.57, 1 at 2.60 and 2 at 2.61 Å), 4 Fe (2 at 2.62 and 2 at 2.77 Å) and 2 Pd at 2.63 Å", "Pd": "4 Fe (2 at 2.63, 1 at 2.81 and 1 at 3.18 Å), 2 Pd at 2.77 Å and 7 Pt at 2.77 to 2.94 Å", "Pt1": "6 Fe (2 at 2.60 and 4 at 2.68 Å), 2 Pt at 2.77 Å and 4 Pd at 2.77 Å [cuboctahedron]", "Pt2": "4 Fe (2 at 2.61 and 2 at 2.62 Å), 5 Pt (2 at 2.77, 2 at 2.85 and 1 at 2.86 Å) and 3 Pd (2 at 2.82 and 1 at 2.94 Å) [anticuboctahedron]", "Pt3": "7 Fe at 2.57 to 2.84 Å, 3 Pt (2 at 2.77 and 1 at 2.86 Å) and 2 Pd at 2.84 Å [anticuboctahedron]"}, "lowest_mixture_of_other_formulas": [{"formula": "FePt", "space_group": "P4/mmm", "share_of_atoms": 0.685, "formation_energy_eV_per_atom": -0.341, "structure_is_from": "the Materials Project"}, {"formula": "Fe2Pd7", "space_group": "Fmmm", "share_of_atoms": 0.167, "formation_energy_eV_per_atom": -0.157, "structure_is_by_analogy": true}, {"formula": "FePdPt2", "space_group": "P4/mmm", "share_of_atoms": 0.148, "formation_energy_eV_per_atom": -0.261, "structure_is_by_analogy": true}], "energy_above_that_mixture_meV_per_atom": 66}, "structure": {"cell": {"a": 13.655, "b": 2.772, "c": 10.663, "beta": 122.55}, "sites": [["Fe", "2a", 0, 0, 0], ["Fe", "4i", 0.1607, 0, 0.4827], ["Fe", "4i", 0.2842, 0, 0.2795], ["Pd", "4i", 0.0711, 0, 0.7607], ["Pt", "2d", 0, 0.5, 0.5], ["Pt", "4i", 0.3245, 0, 0.9668], ["Pt", "4i", 0.3846, 0, 0.7481]], "relaxed_in": "r²SCAN", "before_relaxation": {"source": "a calculated one from the Alexandria database", "space_group": "C2/m", "cell": {"a": 13.952, "b": 2.746, "c": 10.281, "beta": 118.79}, "sites": [["Fe", "2a", 0, 0, 0], ["Fe", "4i", 0.1642, 0, 0.491], ["Fe", "4i", 0.3025, 0, 0.2568], ["Pd", "4i", 0.0375, 0, 0.7521], ["Pt", "2d", 0, 0.5, 0.5], ["Pt", "4i", 0.332, 0, 0.9875], ["Pt", "4i", 0.3577, 0, 0.7396]]}}, "notes_on_the_results": {"notes": ["The crystal's relaxation moved far from the starting structure."]}, "run_times": {"relaxation_and_ground_state": ["The learned potential PET-OMat, first guess at the structure, which DFT may not use (12 atoms): 8 s on 4 vCPUs (AMD EPYC).", "Our DFT code, r²SCAN single point, 2 runs (12 atoms): 24 s (225 k-points, light settings) and 36 s (60 k-points, spin-polarised) on 4 vCPUs (Intel Xeon).", "Our DFT code, r²SCAN single point, 37 runs (spin-polarised): from 7 s (12 atoms, 216 k-points, light settings) to 2.3 min (24 atoms, 320 k-points) on 16 vCPUs, summing to 23 min.", "Our DFT code, r²SCAN relaxation, 6 runs (spin-polarised): from 31 s (12 atoms, 300 k-points, 4 steps) to 3.2 min (24 atoms, 150 k-points, 7 steps) on 16 vCPUs, summing to 9.8 min.", "Our DFT code, r²SCAN single point with band energies, 2 runs (12 atoms, 576 k-points, bands at 210 k-points, spin-polarised): 62 to 89 s each on 16 vCPUs (Intel Xeon).", "Our DFT code, r²SCAN single point with density of states (12 atoms, 135 k-points, 1,080-point k-mesh for the density of states, spin-polarised): 36 s on 16 vCPUs (Intel Xeon).", "Our DFT code, r²SCAN+SOC single point with density of states (12 atoms, 135 k-points, 1,080-point k-mesh for the density of states): 3.6 min on 16 vCPUs (Intel Xeon).", "Together these used 11 vCPU-hours."]}}